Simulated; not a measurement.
{"formula": "Ba2Pd6CuSi", "space_group": "C2/m", "property": "Bader charges", "method": {"name": "r²SCAN, with Bader's analysis of the density", "program": "our DFT code", "known_error": "In our tests on over 100 crystals, our DFT code's and VASP's mean charges of an element differed by 0.01 e in the median, and by about 0.3 e at most, in perchlorates, where our DFT code's match a calculation with all the electrons."}, "notes": ["Sites are numbered by element in the order of the structure's list, and are given only where an element's atoms differ by 0.05 e or more.", "A Bader charge is not an oxidation state: in a salt it's usually smaller, and in an alloy it also counts how the atoms share the space.", "Our own script averages the atoms' charges, and gives any maximum of the density on a bond between two like atoms of a non-metal or metalloid to those atoms.", "Electrons between the atoms, as in an electride, count as an atom's unless the density has a maximum there."], "values": {"mean_charges_e": {"Ba": 1.3, "Pd": -0.56, "Cu": -0.08, "Si": 0.82}, "charges_of_unlike_sites_e": {"Pd1": -0.46, "Pd2": -0.6}, "mean_basin_volumes_Å3": {"Ba": 25.5, "Pd": 21.6, "Cu": 16.3, "Si": 12.8}}, "structure": {"cell": {"a": 11.844, "b": 5.663, "c": 8.062, "beta": 129.2}, "sites": [["Ba", "4i", 0.2649, 0, 0.8141], ["Pd", "4i", 0.2515, 0, 0.3777], ["Pd", "8j", 0.0207, 0.2449, 0.2872], ["Cu", "2a", 0, 0, 0], ["Si", "2d", 0, 0.5, 0.5]], "relaxed_in": "r²SCAN", "starting_structure": "a calculated one from the Alexandria database"}, "ground_state": {"method": "r²SCAN", "program": "our DFT code", "energy_above_hull_meV_per_atom": 55, "magnetic_order": "none"}, "run_times": {"this_property": ["Our DFT code, r²SCAN single point with Bader charges (10 atoms, 486 k-points): 21 s on 16 vCPUs (AMD EPYC)."]}}